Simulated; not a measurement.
{"formula": "Al4TiO8", "space_group": "C2/m", "property": "point defect", "of": {"defect": "interstitial O"}, "method": {"name": "r²SCAN supercell at one k-point, searched from several starting structures in PBEsol, relaxed in VASP, given its energies by single points in our DFT code, corrected for its size, and set against HSE06's band edges", "program": "VASP 6.6.1 for the supercells' structures, with our DFT code for their energies, our DFT code for the band edges and the permittivity, and pydefect 0.10.1 for the correction", "known_error": "This sort of defect wasn't checked systematically, but donors' levels deeper than 0.1 eV were 0.4 eV from measured ones on average, and anion vacancies' 0.6 eV; formation energies were 0.5 eV off for Schottky and Frenkel pairs, nearly all in halides, and a like calculation of neutral oxygen vacancies was 0.8 eV off. All those tests but the oxygen vacancies' had VASP's energies for the supercells, and not our DFT code's. The cells weren't relaxed again in our DFT code, which would usually change the energies only slightly. A capture's relaxation and emission peak are more sensitive to that."}, "notes": ["Charges from +2 to −2 were calculated, in a supercell of 104 atoms whose images lie 11.0 Å apart. There, at one mean-value k-point, away from Γ, VASP relaxed 16 defect structures with PBEsol, and then, with r²SCAN, the best at each charge that the defect held. A relaxation stops, often at its first step in the second functional, once it is predicted to gain under 4 meV more in the first or 8 meV in the second, and that gain is counted. One that runs out of steps may have up to 50 meV left. The size correction (after Kumagai and Oba) uses a static permittivity of 8 to 43 by axis.", "The remaining notes are on the crystal's structure and ground state.", "The gap in r²SCAN is typically 20 to 30% too narrow, by our tests."], "caution": "Some of these results are doubtful; see the notes after them.", "values": {"host_band_gap_eV": 4.17, "stable_charges": [2, 1, 0, -2], "transition_levels": [{"charges": "+2/+1", "above_valence_band_eV": 0.83, "below_conduction_band_eV": 3.35}, {"charges": "+1/0", "above_valence_band_eV": 1.59, "below_conduction_band_eV": 2.59}, {"charges": "0/-2", "above_valence_band_eV": 2.46, "below_conduction_band_eV": 1.72}], "formation_energy_with_fermi_level_at_valence_band_top_eV": {"+2": 0.94, "+1": 1.76, "0": 3.35, "-1": 6.13, "-2": 8.26}, "formation_energy_with_fermi_level_in_mid_gap_eV": 3.35, "growth_for_these_energies": {"favours_the_defect": "most", "chemical_potentials_from_elements_at_0_K_eV": {"O": -1.1}, "in_equilibrium_with": ["the phases into which the crystal would decompose, in its place", "O₂ gas at 1000 K and 1 bar"]}, "opposite_growth": {"chemical_potentials_from_elements_at_0_K_eV": {"O": -4.0}, "in_equilibrium_with": ["the phases into which the crystal would decompose, in its place", "solid TiO₂ from the Materials Project", "solid Ti₅O₉"], "adds_to_formation_energy_eV": 2.9}, "unpaired_electrons": {"+2": 0, "+1": 1, "0": 0, "-2": 0}, "capture_of_a_carrier": {"charge_before": -2, "captures": "hole", "zero_phonon_line_eV": 2.13, "relaxation_energy_eV": null, "mean_phonon_energy_meV": null, "huang_rhys_factor": null, "classical_barrier_to_nonradiative_capture_eV": null, "emission_peak_if_radiative_eV": null, "emission_width_at_300_K_eV": null}}, "structure": {"cell": {"a": 11.724, "b": 2.935, "c": 9.248, "beta": 123.82}, "sites": [["Al", "4i", 0.238, 0, 0.6323], ["Al", "4i", 0.4631, 0, 0.2892], ["Ti", "2a", 0, 0, 0], ["O", "4i", 0.1047, 0, 0.6846], ["O", "4i", 0.1702, 0, 0.2259], ["O", "4i", 0.3564, 0, 0.5435], ["O", "4i", 0.439, 0, 0.0834]], "relaxed_in": "r²SCAN", "starting_structure": "a calculated one, made by putting other elements into a structure from the Materials Project or the Crystallography Open Database and relaxing it with the learned potential PET-OMat"}, "ground_state": {"method": "r²SCAN", "program": "our DFT code", "energy_above_hull_meV_per_atom": 21, "magnetic_order": "none"}, "notes_on_the_results": {"notes": ["Aligned by the mean electrostatic potential, HSE06's valence-band top lies 0.84 eV below r²SCAN's, and its conduction-band bottom 0.45 eV above r²SCAN's, whose gap is 2.88 eV with the supercell's settings. Unless it is said below, a deep level stays put while those edges move, so its depth changes by that edge's shift.", "The formation energies and levels are from single points in our DFT code with r²SCAN, at the same k-point, on the structures that VASP relaxed: the perfect cell's and the defect's at charges of +2, +1, 0, −1 and −2. The elements' energies are our DFT code's too, as the chemical potentials are. The structures, the spins, the orbitals that decide which states count and the relaxation that follows a capture are VASP's. So are r²SCAN's own gap and band edges above, and the energy by which the perfect crystal traps a carrier, which therefore compares only roughly with the energies here.", "The level (0/−2) takes more than one electron at once (negative U), and there the charge −1 lies 0.33 eV higher.", "At a charge of −2, it has 3 Al at 1.80 to 2.12 Å and 1 Ti at 2.17 Å, and one Al atom has moved 1.4 Å towards it. At a charge of 0, it has 1 O at 1.48 Å. At a charge of +1, with one unpaired electron and 59% of the atoms' spin on one O, it has 1 O at 1.41 Å. At a charge of +2, it has 2 O at 1.47 to 1.51 Å.", "These energies put the crystal 21 meV per atom above its competing phases of other formulas, which is within the functional's error, so it is taken as level with them, which narrows the chemical potentials' range or fixes them. From its element at 0 K, whatever else that would form, it costs 1.10 eV less.", "At a charge of −2 the defect can capture a hole from the valence-band top, which frees 2.13 eV. The energy that the atoms then give to phonons is uncertain, since before they move the captured carrier may lie partly in a band, so it isn't given, and nor is what follows from it. Any error in HSE06's gap passes into these energies. This capture is at the level (−1/−2), 2.13 eV above the valence-band top and 2.04 eV below the conduction-band bottom. That isn't among the levels above, since the state at a charge of −1 misses being stable by 0.33 eV where it comes nearest. In that state, with one unpaired electron and 78% of the atoms' spin on two O, it has 2 Al at 1.83 to 1.99 Å, 1 O at 2.00 Å and 1 Ti at 2.16 Å, and one Al atom has moved 1.3 Å towards it. The hole is taken from its band's edge, though by this method it first traps itself in this crystal, by 1.10 eV, which would lower the zero-phonon line by as much.", "O₂ is taken as no richer than at 1000 K and 1 bar, and all else is at 0 K. With the Fermi level less than 0.04 eV below the conduction-band bottom its energy is below zero, so it would form until it had pushed the Fermi level back.", "The level (+2/+1) lies inside r²SCAN's own valence band, and would leave the gap if it moved with that edge to HSE06's. By this method, the last hole at a charge of +2 is bound hardly more deeply, if at all, than one that traps itself in the perfect crystal, which gains 1.10 eV with its self-interaction avoided. So it may belong or pass to the host, and that charge may not be stable. Each charge's spin was chosen at a k-point that splits degenerate levels, and in PBEsol unless another came close there, so a higher one may be the true one. Only its likeliest places were calculated, so a lower one may have been missed. Only the nearest neighbours are listed, so longer bonds may be left out. In such a compound of Ti, HSE06's gap may be too wide as well as too narrow, and the levels' depths err with it. The edges' error also passes into the formation energies of charged states, and of those with a shallow or localised carrier."]}, "run_times": {"this_property": ["Our DFT code, r²SCAN single point, 7 runs: from 6 s (13 atoms, 80 k-points) to 49 s (105 atoms, 1 k-point, spin-polarised, charged cell) on 4 vCPUs (Intel Xeon), summing to 3.2 min.", "Our DFT code, HSE06 single point with band energies (13 atoms, 108 k-points, bands at 3 k-points): 63 s on 16 vCPUs (AMD EPYC).", "Our DFT code, r²SCAN single point with band energies (13 atoms, 144 k-points, bands at 4 k-points): 9 s on 4 vCPUs (AMD EPYC).", "Our DFT code, r²SCAN DFPT Γ-point phonons, permittivity and Born charges with their ground state (13 atoms, 108 k-points, further k-points of its own for the field's response): 40 s on 4 vCPUs (Intel Xeon 6975P-C).", "pydefect, finite-size charge corrections, 17 runs: 2 to 5 s each on 4 vCPUs, summing to 49 s.", "Its runs, timed or not, include those on the perfect crystal, and any on an element, but not those behind its hull of competing phases."]}}